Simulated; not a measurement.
{"formula": "RhPd8Cu2", "space_group": "C2/m", "property": "relaxed structure and formation energy", "method": {"name": "r²SCAN", "program": "dft", "known_error": "On alloys and other crystals with few anions or none in our tests, it missed measured formation enthalpies by 0.05 eV per atom and volumes by 1.5% on average. Its competing phases and elements may have used any of our builds. Put on one zero, their energies agreed within 0.13 meV per atom in nine of ten, but about one magnetic run in fifty ended in another state."}, "notes": ["A learned potential took the relaxation's first steps, and DFT finished it. No distortion of lower symmetry was looked for, except any that an order of spins or orbitals brings, so the crystal may be unstable against one.", "The hull is built from a list of measured and predicted phases of these elements, in the same method. Most of those were relaxed by a learned potential and then loosely by DFT, which in a few left the potential's cell as it was.", "In our tests the cohesive energies of 22 transition metals missed by 0.4 eV per atom on average, and a compound carries its elements' errors in proportion.", "The states at the Fermi level are averaged over about 0.1 eV.", "A label such as Pd1 counts that element's sites, in the structure's order.", "The formation energy is relative to fcc Rh, fcc Pd (ferromagnetic in r²SCAN, unlike the real metal; the moments lower that metal by about 10 meV per Pd atom) and fcc Cu.", "Our list of phases has no other structure of this formula, so none was compared.", "The calculation leaves out spin–orbit coupling, which is strong on Rh, and can change or remove the moments, and with them the order and any gap.", "r²SCAN can give a metal moments that are too large, or that the real one lacks, and can choose the wrong order."], "values": {"formation_energy_eV_per_atom": -0.009, "energy_above_hull_meV_per_atom": 36, "cohesive_energy_eV_per_atom": 4.19, "band_gap_eV": 0.0, "states_at_fermi_level_per_eV_per_atom": 1.11, "unenhanced_sommerfeld_coefficient_mJ_per_K2_per_mol_of_atoms": 2.61, "density_g_per_cm3": 11.42, "volume_Å3_per_atom": 14.29, "magnetic_order": "ferromagnetic", "kind_of_order_is_decided_in_this_method": true, "net_moment_μB_per_formula_unit": 2.76, "dimensions_of_bonding": 3, "is_polar": false, "nearest_neighbours_Å": {"Rh–Pd": 2.66, "Pd–Cu": 2.68, "Pd–Pd": 2.7}, "neighbours": {"Rh": "8 Pd (4 at 2.66, 2 at 2.68 and 2 at 2.70 Å) and 4 Cu at 2.74 Å [cuboctahedron]", "Pd1": "1 Rh at 2.68 Å, 2 Cu at 2.68 Å and 9 Pd at 2.71 to 2.81 Å [cuboctahedron]", "Pd2": "3 Cu (2 at 2.68 and 1 at 2.75 Å), 1 Rh at 2.70 Å and 8 Pd at 2.71 to 2.81 Å [cuboctahedron]", "Pd3": "9 Pd at 2.70 to 2.79 Å and 3 Cu (1 at 2.71 and 2 at 2.72 Å) [cuboctahedron]", "Pd4": "2 Rh at 2.66 Å, 2 Cu at 2.68 and 2.70 Å and 8 Pd at 2.71 to 2.84 Å [cuboctahedron]", "Cu": "10 Pd at 2.68 to 2.75 Å and 2 Rh at 2.74 Å [cuboctahedron]"}, "shortest_distances_of_other_pairs_Å": {"Rh–Rh": 3.83, "Cu–Cu": 3.83}, "lowest_mixture_of_other_formulas": [{"formula": "Pd", "share_of_atoms": 0.545}, {"formula": "PdCu", "space_group": "Pm-3m", "share_of_atoms": 0.364, "formation_energy_eV_per_atom": -0.124, "structure_is_from": "the Materials Project"}, {"formula": "Rh", "share_of_atoms": 0.091}], "energy_above_that_mixture_meV_per_atom": 36}, "structure": {"cell": {"a": 13.95, "b": 3.834, "c": 6.083, "beta": 104.9}, "sites": [["Rh", "2a", 0, 0, 0], ["Pd", "4i", 0.0906, 0, 0.4454], ["Pd", "4i", 0.1809, 0, 0.9149], ["Pd", "4i", 0.2729, 0, 0.3655], ["Pd", "4i", 0.4562, 0, 0.2619], ["Cu", "4i", 0.3624, 0, 0.8175]], "relaxed_in": "r²SCAN", "before_relaxation": {"source": "a calculated one from the Alexandria database", "space_group": "C2/m", "cell": {"a": 14.085, "b": 3.894, "c": 6.134, "beta": 105.01}, "sites": [["Rh", "2a", 0, 0, 0], ["Pd", "4i", 0.0906, 0, 0.445], ["Pd", "4i", 0.1804, 0, 0.9135], ["Pd", "4i", 0.2728, 0, 0.3655], ["Pd", "4i", 0.4562, 0, 0.2621], ["Cu", "4i", 0.3621, 0, 0.8175]]}}, "run_times": {"relaxation_and_ground_state": ["The learned potential PET-MAD, first guess at the structure, which DFT may not use (11 atoms): 13 s on 4 vCPUs (Intel Xeon).", "r²SCAN single point, 2 runs (11 atoms): 35 s (336 k-points, light settings) and 38 s (72 k-points, spin-polarised) on 4 vCPUs (Intel Xeon).", "r²SCAN single point, 14 runs (spin-polarised): from 19 s (11 atoms, 336 k-points, light settings) to 7.1 min (44 atoms, 160 k-points) on 16 vCPUs, summing to 18 min.", "r²SCAN relaxation, 4 runs (spin-polarised): from 23 s (11 atoms, 240 k-points, 6 steps) to 11 min (44 atoms, 160 k-points, 4 steps) on 16 vCPUs, summing to 14 min.", "r²SCAN single point with band energies (11 atoms, 640 k-points, bands at 404 k-points, spin-polarised): 37 s on 16 vCPUs (AMD EPYC).", "Together these used 8.9 vCPU-hours."]}}